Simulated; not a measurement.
{"formula": "Hf2CoSb", "space_group": "P2_1/m", "property": "Mössbauer parameters", "of": {"nucleus": "121Sb"}, "method": {"name": "r²SCAN", "program": "dft", "known_error": "In our tests its isomer shifts missed 16 measured ones by 0.5 mm/s on average, and its quadrupole couplings missed 83 measured ones of various elements, three of them Sb's, by 10% in the median."}, "notes": ["The parameters are for atoms at rest. Velocities are for the γ ray of 37.13 keV. The coupling is eQVzz, for the ground level's tabulated quadrupole moment Q of −543 mb (Stone, IAEA, INDC(NDS)-0833, 2021).", "The hyperfine field rests on the calculated magnetic order, leaves out its orbital and dipolar parts, and isn't given as a value. At Sb in Pd₂MnSb it was 15% too large (Phys. Rev. C 13, OSTI 7362589).", "The isomer shift is against InSb, from the density at the nucleus by a straight line that is fitted to the measured shifts of 16 sites. In our tests that line put InSb itself at +0.47 mm/s, and not at zero. How well it ranks similar crystals hasn't been tested.", "Spin–orbit coupling is left out, which can move the gradients at and beside Hf and Sb. In our tests it moved some heavy elements' by next to nothing, and Bi's in Bi₂Se₃ by over half.", "The gradients are those of the magnetic state, whose order, uneven filling of the orbitals or slight distortion can give a site a gradient or an asymmetry that the structure's symmetry forbids.", "The remaining notes are on the crystal's structure and ground state.", "r²SCAN puts the magnetic metals Cr, Fe and Co too low in energy beside many of their compounds, so one that has been made can seem unstable, most of all where that element is among its competing phases."], "caution": "The crystal's structure or ground state is in some doubt; see the notes after the results.", "structure": {"cell": {"a": 5.605, "b": 3.745, "c": 7.705, "beta": 107.06}, "sites": [["Hf", "2e", 0.1639, 0.25, 0.4023], ["Hf", "2e", 0.7621, 0.25, 0.9484], ["Co", "2e", 0.1133, 0.25, 0.7908], ["Sb", "2e", 0.6125, 0.25, 0.2896]], "relaxed_in": "r²SCAN", "starting_structure": "a calculated one from the Alexandria database"}, "values": {"sites": {"Sb": {"isomer_shift_mm_per_s": 2.25, "quadrupole_coupling_mm_per_s": 0.85, "Vzz_1e21_V_per_m2": -1.94, "asymmetry": 0.25, "Vzz_axis": "at 46° to its shortest bond (to Co)", "contact_hyperfine_field_T": null}}}, "ground_state": {"method": "r²SCAN", "program": "dft", "energy_above_hull_meV_per_atom": 102, "magnetic_order": "antiferromagnetic"}, "notes_on_the_results": {"notes": ["At Sb the calculation gives a contact hyperfine field of size 0.4 T.", "By Löwdin's projections, Sb's valence shell holds 1.48 s and 3.82 p electrons, of which the p orbital along the axis of Vzz holds 1.29 electrons, and the two across it 1.27 each on average. These counts move charge from anions to cations, so they compare only between sites with like neighbours, and to about 0.03 electron. In our tests an imbalance of under 0.2 electron followed the gradient poorly. In a few test crystals an s electron was worth about −19 mm/s of shift, and a p electron +1.", "The remaining notes are on the crystal's structure and ground state.", "Only some starts reach its moments, and DFT often gives such a metal moments that the real one lacks, so this one's may not be real."]}, "run_times": {"this_property": ["r²SCAN single point with electric field gradients, 2 runs (16 atoms, spin-polarised): 3.9 min (320 k-points) and 16 min (630 k-points) on 16 vCPUs (Intel Xeon).", "r²SCAN single point (16 atoms, 300 k-points, spin-polarised): 5.5 min on 16 vCPUs (Intel Xeon).", "Together these used 6.7 vCPU-hours."]}}